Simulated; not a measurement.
{"formula": "Li2NdGdF8", "space_group": "I-4", "property": "effective masses", "method": {"name": "r²SCAN without spin–orbit coupling or phonons, as the bare bands' conductivity masses, averaged over each edge's carriers at 300 K", "program": "Our DFT code and BoltzTraP2 26.3.1"}, "notes": ["A carrier's mass is the harmonic mean over directions.", "The distance to the next band is the least at one k-point, among the states within 0.1 eV of the edge.", "A density-of-states mass is that of one band with both spins which would hold as many carriers.", "Spin–orbit coupling on its heavy atoms can change the masses markedly.", "Real 4f levels, which are left out, can lie within the gap, and then take the place of a band edge.", "The moments are held in their order, which a real crystal may have lost at 300 K. Another order, even of nearly the same energy, can halve or double a heavy mass.", "Values are capped at 50 mₑ. A heavier mass is only rough, and the interpolation's noise can make it far too light.", "Coordinates of k are in the reciprocal axes of the conventional cell.", "The remaining notes are on the crystal's structure and ground state.", "Nd is calculated as trivalent, with its 4f electrons held in the core, so their moment and levels are left out. Its PAW file is pslibrary's, regenerated with an added f projector that was set by agreement with VASP.", "The gap in r²SCAN is usually too narrow, but the 4f levels that are left out, above all Pr's and Tb's, can really lie inside a wide gap, and make the real one narrower still.", "r²SCAN can choose the wrong magnetic order, or give one to a crystal that really has none."], "caution": "Some of these results are doubtful; see the notes after them.", "structure": {"cell": {"a": 5.237, "c": 11.123}, "sites": [["Li", "2a", 0, 0, 0], ["Li", "2c", 0, 0.5, 0.25], ["Nd", "2b", 0, 0, 0.5], ["Gd", "2d", 0, 0.5, 0.75], ["F", "8g", 0.1528, 0.2771, 0.9181], ["F", "8g", 0.1616, 0.7775, 0.3281]], "relaxed_in": "r²SCAN", "starting_structure": "a calculated one from the Alexandria database"}, "values": {"electron_mass_mₑ": "over 50", "electron_masses_by_direction_mₑ": {"in the ab plane": "over 50", "along c": "over 50"}, "electron_density_of_states_mass_mₑ": "over 50", "conduction_bottom_at": "zone-boundary point k = (0.5, 0.5, 0)", "distance_to_the_next_conduction_band_of_its_spin_eV": 0.0, "distance_to_the_conduction_bottom_of_the_other_spin_eV": 1.69, "hole_mass_mₑ": 25, "hole_masses_by_direction_mₑ": {"in the ab plane": 27, "along c": 22}, "hole_density_of_states_mass_mₑ": 16, "effective_density_of_valence_states_at_300_K_per_cm3": 1.7e+21, "valence_top_at": "near k = (0.21, 0.3, 1)", "distance_to_the_next_valence_band_of_its_spin_eV": 0.0, "distance_to_the_valence_top_of_the_other_spin_eV": 0.32}, "ground_state": {"method": "r²SCAN", "program": "our DFT code", "energy_above_hull_meV_per_atom": 16, "magnetic_order_without_the_4f_moments_of_Nd": "ferromagnetic", "kind_of_order_is_decided_in_this_method": false}, "notes_on_the_results": {"notes": ["Electrons, whose edge lies at the zone-boundary point k = (0.5, 0.5, 0): 4700 mₑ in the ab plane and 5200 along c, with a harmonic mean of 4900. Their density-of-states mass, that of one band with both spins which would hold as many carriers as all their valleys do, is 75 mₑ. Two bands of one spin meet at the edge, to within 5 meV. The other spin's edge lies about 1.69 eV higher.", "HSE06 puts the conduction bottom at Γ, so the electrons' masses may differ from these.", "HSE06 puts the valence top at Γ, so the holes' masses may differ from these.", "The conduction bottom is probably gadolinium's empty 4f level, as it chiefly was in 161 of the 162 similar crystals with such heavy electrons whose edges we analysed. The electrons' masses then depend strongly on where that level falls, and in one repeat a second code's was nearly three times as heavy.", "The remaining notes are on the crystal's structure and ground state.", "The magnetic order is undecided, since the lowest states are too close to rank with confidence."], "on_the_method": {"known_error": "We have no test on magnets or on bands as narrow as its electrons' and holes', whose masses depend strongly on the functional, and whose real carriers often hop as small polarons."}}, "run_times": {"this_property": ["Our DFT code, r²SCAN single point with band energies, 4 runs (12 atoms, 256 k-points, spin-polarised): from 8 s (bands at 67 k-points) to 2.2 min (bands at 320 k-points) on 16 vCPUs, summing to 3.3 min.", "Our DFT code, r²SCAN single point with band energies (12 atoms, 256 k-points, bands at 2 k-points, spin-polarised): 12 s on 4 vCPUs (AMD EPYC).", "BoltzTraP2, band interpolation and Boltzmann transport (12 atoms, 19 bands, 138 irreducible k-points): 11 s on 4 vCPUs (AMD EPYC).", "Together these used 54 vCPU-minutes."]}}